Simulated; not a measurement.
{"material": "NiGe on Cd₂SeTe(001)", "family": "semiconductors under one contact", "design": {"semiconductor": "Cd2SeTe", "face": "(001)", "contact": "NiGe"}, "name": "NiGe on Cd₂SeTe(001)", "semiconductor": "Cd2SeTe", "semiconductor_face": "(001)", "contact": "NiGe", "contact_structure": "MnP type", "contact_space_group": "Pnma", "spin": "none, so any magnetic order is left out", "terminating_element": null, "segregated_element": null, "method": "Periodic cells of alternating semiconductor and contact, each with two interfaces and its own orientation of the contact, which takes the strain. The learned potential PET-MAD chose each cell's endings and arrangement. Our DFT code then relaxed all but the semiconductor's middle in r²SCAN (PAW, 480 eV). A barrier joins r²SCAN's Fermi level to the bulk's HSE06 band edges through the electrostatic potential in that middle, with spin–orbit coupling in the valence edge. It and the interface energy are means of the cell's two interfaces. The interface energy is against the bulk semiconductor and the strained contact, whose strain energy is the learned potential's, at the chemical potentials given, which are in the middle of any range that is left free, and against the pure element for any added atoms. That with no reservoir has each cell at the potentials that favour it least, of those that the two crystals allow with the difference between the two mixed elements held as given. A relaxation has settled once its forces are under 0.12 eV/Å and the next step promises under 0.03 eV, or once they are under 0.35 eV/Å and two steps have gained under 0.03 eV.", "check_against_measurements": {"summary": "The calculated electron barriers were compared with 84 published values, for cleanly laid metals and a few silicides on 16 semiconductors, and their difference between two semiconductors under one contact was 0.42 eV off (root mean square), or 0.38 eV without two partly finished cases. Diamond, SiC, GaN and ZnO were then set aside, as their barriers had been 0.6 to 1.2 eV off in separate checks of changing the contact, and on the other eleven it was 0.30 eV off, against 0.58 eV for predicting none, with barriers that were 0.16 eV too low on average, and nearly 0.4 eV on ZnS, ZnTe and CdTe. The difference between two contacts on one III–V crystal was worse than predicting none, and so was that between two nitrides or other such compounds on Si or Ge. On Ge, counting a later comparison, six of the seven contacts that were calculated under 0.35 eV measure 0.49 to 0.60. The ordered alloys, InAs, GaSb, AlSb, AlP, BP, BAs, BeTe, CdSe, the polar faces of CdS, compound contacts on any of these but Si and Ge, hole barriers, interface energies and the effect of changing the face are unchecked.", "properties": {"electron barrier": {"bar": "missed, with an error in a change of 0.42 eV, against a bar of 0.40 and 1.50 for predicting no change, once two partly finished cases are counted", "least_change_taken_as_resolved": "0.45 eV"}}, "failed": {"a barrier's change between two contacts on one III–V crystal": "an error in a change of 0.22 eV, against a bar of 0.40 and 0.17 for predicting no change", "a barrier's change between two nitrides or other such compounds on Si or Ge": "an error in a change of 0.36 eV, against a bar of 0.40 and 0.26 for predicting no change"}}, "notes": ["every interface is clean and at 0 K; the search lets the outer 3 to 4 Å of each crystal mix, which for a reactive metal can take up most or all of the contact, as that may be only 11 Å thick", "the search is short and can miss the lowest arrangement, and the barriers have no image lowering or band bending", "the k-mesh is shifted to leave out the zone's centre, so states at a band's very edge aren't sampled; a negative barrier means that the Fermi level lies in the band, and its size is rough", "VASP supplied the band edges' small steps from the k-mesh to the true extrema, and the spin–orbit shift", "the two mixed elements' chemical potentials differ as the energies of formation of CdSe and CdTe do, or as nearly as the contact allows", "Cd₂SeTe is an ordered crystal, which stands for the alloy with equal parts", "a parent compound's calculated gap is 0.2 to 0.4 eV too narrow, so this crystal's is probably narrower than the real alloy's"], "caution": "Some of these results are doubtful; see the notes after them.", "electron_barrier_eV": 0.12, "hole_barrier_eV": 0.97, "hse06_band_gap_eV": 1.1, "interface_energy_J_per_m2": 1.2, "interface_energy_with_no_reservoir_J_per_m2": 1.54, "values_are": "means over the cells", "cells_without_a_result": 0, "barrier_standard_error_eV": 0.12, "barrier_standard_error_is": "from the difference between a cell's two interfaces", "chemical_potentials_against_the_elements_eV": {"Cd": -0.55, "Se": -0.95, "Te": -0.55, "Ni": -0.26, "Ge": -0.26}, "cells": [{"contact_face": "(001)", "contact_strains_percent": [-2.8, -5.2], "area_angstrom2": 101.3, "formula": "Cd45Ge60Ni70Se26Te26", "electron_barrier_eV": 0.09, "hole_barrier_eV": 1.0, "interface_energy_J_per_m2": 1.28, "k_mesh": [4, 4, 1], "largest_force_eV_per_angstrom": 0.071, "relaxation_settled": true, "thickest_mixed_layer_angstrom": 0.0, "contact_atoms": 130, "contact_atoms_over_3.6_angstrom_from_the_semiconductors": 92, "structure_from_the_learned_potential": {"lattice_angstrom": [[-9.0, 4.501, 0.0], [-4.5, -9.002, 0.0], [-2.388, -0.458, 47.408]], "species": ["Ni", "Ni", "Ni", "Ni", "Ni", "Ni", "Ge", "Ge", "Ge", "Ge", "Ge", "Ge", "Ge", "Ge", "Ge", "Ge", "Ge", "Ge", "Ni", "Ni", "Ni", "Ni", "Ni", "Ni", "Ni", "Ni", "Ni", "Ni", "Ni", "Se", "Se", "Se", "Te", "Se", "Se", "Cd", "Cd", "Cd", "Cd", "Cd", "Te", "Te", "Te", "Te", "Te", "Cd", "Cd", "Cd", "Cd", "Cd", "Se", "Se", "Se", "Se", "Se", "Cd", "Cd", "Cd", "Cd", "Cd", "Te", "Te", "Te", "Te", "Te", "Cd", "Cd", "Cd", "Cd", "Cd", "Se", "Se", "Se", "Se", "Se", "Cd", "Cd", "Cd", "Cd", "Cd", "Te", "Te", "Te", "Te", "Te", "Cd", "Cd", "Cd", "Cd", "Cd", "Se", "Se", "Se", "Se", "Se", "Cd", "Cd", "Cd", "Cd", "Cd", "Te", "Te", "Te", "Te", "Te", "Cd", "Cd", "Cd", "Cd", "Cd", "Se", "Se", "Se", "Se", "Se", "Cd", "Cd", "Cd", "Cd", "Te", "Cd", "Te", "Te", "Te", "Te", "Se", "Ni", "Ni", "Ni", "Ni", "Ni", "Ni", "Ni", "Ni", "Ni", "Ni", "Ni", "Ge", "Ge", "Ge", "Ge", "Ge", "Ge", "Ge", "Ge", "Ge", "Ge", "Ge", "Ge", "Ni", "Ni", "Ni", "Ni", "Ni", "Ni", "Ni", "Ni", "Ni", "Ni", "Ni", "Ni", "Ge", "Ge", "Ge", "Ge", "Ge", "Ge", "Ge", "Ge", "Ge", "Ge", "Ge", "Ge", "Ni", "Ni", "Ni", "Ni", "Ni", "Ni", "Ni", "Ni", "Ni", "Ni", "Ni", "Ni", "Ge", "Ge", "Ge", "Ge", "Ge", "Ge", "Ge", "Ge", "Ge", "Ge", "Ge", "Ge", "Ni", "Ni", "Ni", "Ni", "Ni", "Ni", "Ni", "Ni", "Ni", "Ni", "Ni", "Ni", "Ge", "Ge", "Ge", "Ge", "Ge", "Ge", "Ge", "Ge", "Ge", "Ge", "Ge", "Ge", "Ni", "Ni", "Ni", "Ni", "Ni", "Ni"], "cartesian_positions_angstrom": [[-8.273, 0.373, -18.675], [-2.286, -2.594, -18.663], [-10.55, -4.135, -18.641], [-7.511, -5.64, -18.631], [-4.467, -7.142, -18.649], [-5.253, -1.159, -18.625], [-11.307, -1.994, -17.843], [-3.107, -0.542, -17.754], [-6.159, 0.832, -17.715], [-8.401, -3.62, -17.74], [-5.334, -5.081, -17.742], [-9.154, 2.337, -17.694], [-5.194, -8.419, -16.838], [-2.877, -3.885, -16.839], [-8.888, -0.904, -16.825], [-5.981, -2.533, -16.796], [-8.202, -6.954, -16.786], [-11.165, -5.505, -16.768], [-12.025, -3.413, -16.204], [-3.875, -1.872, -16.042], [-6.058, -6.401, -15.982], [-9.029, -4.949, -15.873], [-6.742, -0.54, -15.806], [-10.897, -1.106, -15.705], [-8.723, 3.347, -15.631], [-5.695, 1.715, -15.59], [-2.64, 0.326, -15.586], [-4.836, -4.213, -15.589], [-8.035, -2.707, -15.575], [-10.29, -3.193, -14.657], [-4.699, -0.243, -14.529], [-6.926, -4.749, -14.499], [-8.039, 1.221, -14.487], [-3.057, -4.548, -13.91], [-1.171, -0.416, -13.882], [-6.778, -2.02, -13.283], [-6.56, -7.006, -13.023], [-2.286, -2.396, -12.526], [-11.259, -2.055, -12.293], [-6.707, 2.054, -12.212], [-4.726, -2.215, -11.131], [-8.785, -2.17, -11.064], [-8.75, -6.754, -11.073], [-4.636, -6.781, -10.901], [-9.069, 2.218, -10.707], [-8.947, -4.448, -9.372], [-4.571, -4.415, -9.348], [-4.511, -0.03, -9.356], [-8.995, -0.1, -9.147], [-4.52, -8.966, -9.138], [-11.181, -4.494, -7.837], [-11.321, -0.009, -7.821], [-6.77, -4.493, -7.803], [-6.7, -0.002, -7.786], [-2.322, -0.002, -7.783], [-6.75, 2.25, -6.324], [-11.251, -2.25, -6.324], [-6.75, -6.751, -6.324], [-6.75, -2.25, -6.324], [-2.25, -2.25, -6.324], [-4.5, 2.25, -4.631], [-9.0, -2.25, -4.631], [-4.5, -6.751, -4.631], [-4.5, -2.25, -4.631], [-9.0, 2.25, -4.631], [-9.0, -4.501, -2.94], [-9.0, 0.0, -2.94], [-4.5, -4.501, -2.94], [-4.5, 0.0, -2.94], [0.0, 0.0, -2.94], [-11.251, -4.501, -1.47], [-11.251, 0.0, -1.47], [-6.75, -4.501, -1.47], [-6.75, 0.0, -1.47], [-2.25, 0.0, -1.47], [-6.75, 2.25, 0.0], [-11.251, -2.25, 0.0], [-6.75, -6.751, 0.0], [-6.75, -2.25, 0.0], [-2.25, -2.25, 0.0], [-4.5, 2.25, 1.693], [-9.0, -2.25, 1.693], [-4.5, -6.751, 1.693], [-4.5, -2.25, 1.693], [-9.0, 2.25, 1.693], [-9.0, -4.501, 3.384], [-9.0, 0.0, 3.384], [-4.5, -4.501, 3.384], [-4.5, 0.0, 3.384], [0.0, 0.0, 3.384], [-11.251, -4.501, 4.854], [-11.251, 0.0, 4.854], [-6.75, -4.501, 4.854], [-6.75, 0.0, 4.854], [-2.25, 0.0, 4.854], [-6.75, 2.25, 6.324], [-11.251, -2.25, 6.324], [-6.75, -6.751, 6.324], [-6.75, -2.25, 6.324], [-2.25, -2.25, 6.324], [-4.494, 2.11, 8.057], [-8.994, -2.232, 7.979], [-4.521, -6.663, 8.013], [-4.51, -2.299, 8.045], [-8.997, 2.247, 8.028], [-8.77, -4.541, 9.542], [-0.19, 0.064, 9.608], [-9.179, -0.031, 9.696], [-4.428, -0.145, 9.827], [-4.592, -4.5, 9.856], [-11.22, -4.332, 10.812], [-2.291, -4.291, 11.209], [-6.801, -0.036, 11.243], [-6.847, -4.341, 11.303], [-2.19, -0.134, 11.378], [-7.019, 2.432, 11.997], [-7.074, -6.689, 12.28], [-11.316, -2.14, 12.25], [-6.791, -0.804, 13.783], [-4.615, -6.818, 14.036], [-1.421, -0.381, 14.118], [-2.873, -3.082, 14.499], [-4.213, 1.102, 14.645], [-9.737, -1.875, 14.706], [-7.599, 2.642, 14.724], [-6.557, -3.473, 14.934], [-9.781, 2.224, 15.929], [-3.316, -0.959, 15.947], [-6.449, 0.736, 15.9], [-5.68, -5.419, 15.979], [-11.902, -2.322, 15.992], [-8.703, -3.843, 15.978], [-7.534, -1.599, 16.211], [-13.004, -4.568, 16.295], [-10.744, -0.07, 16.303], [-4.644, -3.108, 16.386], [-6.843, -7.666, 16.382], [-10.758, -4.144, 17.046], [-8.515, 0.432, 17.044], [-7.8, -5.639, 17.101], [-5.444, -1.007, 17.121], [-4.77, -7.082, 17.318], [-2.533, -2.589, 17.39], [-6.0, 1.695, 17.981], [-9.086, 3.064, 18.078], [-11.334, -1.472, 18.098], [-5.357, -4.497, 18.13], [-8.29, -2.9, 18.068], [-3.07, 0.036, 18.14], [-6.129, -2.387, 18.943], [-9.185, -0.87, 18.939], [-11.435, -5.375, 18.949], [-8.402, -6.896, 18.981], [-5.44, -8.42, 19.075], [-3.21, -3.937, 19.086], [-7.332, -4.617, 19.434], [-5.087, -0.106, 19.408], [-4.29, -6.163, 19.525], [-2.03, -1.652, 19.549], [-10.262, -3.151, 19.398], [-8.012, 1.346, 19.34], [-6.467, -6.674, 20.332], [-4.219, -2.168, 20.329], [-12.414, -3.712, 20.322], [-10.164, 0.789, 20.317], [-9.466, -5.209, 20.277], [-7.206, -0.696, 20.257], [-4.37, 1.209, 21.211], [-6.62, -3.282, 21.201], [-1.356, -0.268, 21.295], [-3.618, -4.782, 21.292], [-7.391, 2.691, 21.173], [-9.624, -1.796, 21.188], [-3.518, -0.845, 22.111], [-5.781, -5.341, 22.114], [-9.537, 2.158, 22.103], [-11.775, -2.347, 22.106], [-6.524, 0.655, 22.063], [-8.775, -3.847, 22.063], [-6.923, -7.581, 22.583], [-4.683, -3.077, 22.575], [-12.858, -4.618, 22.576], [-10.61, -0.117, 22.566], [-9.923, -6.088, 22.524], [-7.657, -1.587, 22.524], [-7.767, -5.527, 23.422], [-5.505, -1.015, 23.416], [-4.748, -7.055, 23.423], [-2.508, -2.565, 23.419], [-10.725, -4.027, 23.43], [-8.474, 0.476, 23.419], [-3.085, 0.049, 24.347], [-5.335, -4.448, 24.348], [-9.081, 3.039, 24.346], [-11.328, -1.449, 24.349], [-6.077, 1.558, 24.315], [-8.33, -2.948, 24.315], [-8.433, -6.891, 25.199], [-6.183, -2.38, 25.181], [-5.426, -8.402, 25.208], [-3.18, -3.892, 25.218], [-11.425, -5.392, 25.195], [-9.164, -0.886, 25.185], [-7.313, -4.639, 25.663], [-5.061, -0.126, 25.662], [-4.305, -6.141, 25.665], [-2.06, -1.648, 25.651], [-10.288, -3.144, 25.674], [-8.029, 1.356, 25.67], [-6.464, -6.71, 26.516], [-4.212, -2.184, 26.525], [-12.455, -3.706, 26.524], [-10.191, 0.814, 26.532], [-9.46, -5.211, 26.545], [-7.201, -0.697, 26.544], [-4.377, 1.205, 27.468], [-6.646, -3.272, 27.425], [-1.378, -0.333, 27.45], [-3.638, -4.801, 27.464], [-7.381, 2.727, 27.459], [-9.591, -1.775, 27.435], [-3.519, -0.843, 28.318], [-5.814, -5.315, 28.249], [-9.508, 2.132, 28.361], [-11.71, -2.372, 28.273], [-6.57, 0.678, 28.338], [-8.801, -3.846, 28.329]]}, "structure_relaxed_in_r2scan": {"lattice_angstrom": [[-9.0, 4.501, 0.0], [-4.5, -9.002, 0.0], [-2.382, -0.506, 47.344]], "species": ["Ni", "Ni", "Ni", "Ni", "Ni", "Ni", "Ge", "Ge", "Ge", "Ge", "Ge", "Ge", "Ge", "Ge", "Ge", "Ge", "Ge", "Ge", "Ni", "Ni", "Ni", "Ni", "Ni", "Ni", "Ni", "Ni", "Ni", "Ni", "Ni", "Se", "Se", "Se", "Te", "Se", "Se", "Cd", "Cd", "Cd", "Cd", "Cd", "Te", "Te", "Te", "Te", "Te", "Cd", "Cd", "Cd", "Cd", "Cd", "Se", "Se", "Se", "Se", "Se", "Cd", "Cd", "Cd", "Cd", "Cd", "Te", "Te", "Te", "Te", "Te", "Cd", "Cd", "Cd", "Cd", "Cd", "Se", "Se", "Se", "Se", "Se", "Cd", "Cd", "Cd", "Cd", "Cd", "Te", "Te", "Te", "Te", "Te", "Cd", "Cd", "Cd", "Cd", "Cd", "Se", "Se", "Se", "Se", "Se", "Cd", "Cd", "Cd", "Cd", "Cd", "Te", "Te", "Te", "Te", "Te", "Cd", "Cd", "Cd", "Cd", "Cd", "Se", "Se", "Se", "Se", "Se", "Cd", "Cd", "Cd", "Cd", "Te", "Cd", "Te", "Te", "Te", "Te", "Se", "Ni", "Ni", "Ni", "Ni", "Ni", "Ni", "Ni", "Ni", "Ni", "Ni", "Ni", "Ge", "Ge", "Ge", "Ge", "Ge", "Ge", "Ge", "Ge", "Ge", "Ge", "Ge", "Ge", "Ni", "Ni", "Ni", "Ni", "Ni", "Ni", "Ni", "Ni", "Ni", "Ni", "Ni", "Ni", "Ge", "Ge", "Ge", "Ge", "Ge", "Ge", "Ge", "Ge", "Ge", "Ge", "Ge", "Ge", "Ni", "Ni", "Ni", "Ni", "Ni", "Ni", "Ni", "Ni", "Ni", "Ni", "Ni", "Ni", "Ge", "Ge", "Ge", "Ge", "Ge", "Ge", "Ge", "Ge", "Ge", "Ge", "Ge", "Ge", "Ni", "Ni", "Ni", "Ni", "Ni", "Ni", "Ni", "Ni", "Ni", "Ni", "Ni", "Ni", "Ge", "Ge", "Ge", "Ge", "Ge", "Ge", "Ge", "Ge", "Ge", "Ge", "Ge", "Ge", "Ni", "Ni", "Ni", "Ni", "Ni", "Ni"], "cartesian_positions_angstrom": [[-8.209, 0.361, -18.622], [-2.325, -2.539, -18.577], [-10.53, -4.124, -18.579], [-7.524, -5.598, -18.604], [-4.48, -7.106, -18.559], [-5.291, -1.113, -18.582], [-11.288, -1.948, -17.85], [-3.099, -0.43, -17.791], [-6.104, 0.937, -17.7], [-8.376, -3.54, -17.756], [-5.32, -5.007, -17.762], [-9.141, 2.342, -17.712], [-5.194, -8.457, -16.811], [-2.848, -3.877, -16.792], [-8.892, -0.897, -16.813], [-5.997, -2.536, -16.814], [-8.193, -6.918, -16.79], [-11.187, -5.515, -16.756], [-12.032, -3.392, -16.258], [-3.868, -1.854, -16.196], [-6.017, -6.401, -16.085], [-9.047, -4.903, -15.968], [-6.718, -0.507, -15.904], [-10.893, -1.121, -15.683], [-8.74, 3.318, -15.595], [-5.652, 1.736, -15.522], [-2.654, 0.365, -15.546], [-4.827, -4.188, -15.566], [-8.024, -2.689, -15.543], [-10.304, -3.218, -14.651], [-4.691, -0.342, -14.572], [-6.949, -4.774, -14.546], [-7.996, 1.179, -14.494], [-3.078, -4.602, -13.884], [-1.165, -0.441, -13.856], [-6.795, -2.04, -13.267], [-6.555, -7.019, -13.079], [-2.322, -2.416, -12.543], [-11.265, -2.107, -12.276], [-6.715, 2.086, -12.206], [-4.729, -2.235, -11.093], [-8.797, -2.187, -11.021], [-8.748, -6.758, -11.08], [-4.652, -6.811, -10.884], [-9.079, 2.2, -10.706], [-8.945, -4.476, -9.348], [-4.564, -4.445, -9.33], [-4.505, -0.023, -9.352], [-8.985, -0.103, -9.12], [-4.521, -8.991, -9.12], [-11.181, -4.499, -7.822], [-11.318, -0.011, -7.805], [-6.764, -4.498, -7.786], [-6.688, -0.001, -7.77], [-2.324, -0.005, -7.769], [-6.75, 2.25, -6.324], [-11.251, -2.25, -6.324], [-6.75, -6.751, -6.324], [-6.75, -2.25, -6.324], [-2.25, -2.25, -6.324], [-4.5, 2.25, -4.631], [-9.0, -2.25, -4.631], [-4.5, -6.751, -4.631], [-4.5, -2.25, -4.631], [-9.0, 2.25, -4.631], [-9.0, -4.501, -2.94], [-9.0, 0.0, -2.94], [-4.5, -4.501, -2.94], [-4.5, 0.0, -2.94], [0.0, 0.0, -2.94], [-11.251, -4.501, -1.47], [-11.251, 0.0, -1.47], [-6.75, -4.501, -1.47], [-6.75, 0.0, -1.47], [-2.25, 0.0, -1.47], [-6.75, 2.25, 0.0], [-11.251, -2.25, 0.0], [-6.75, -6.751, 0.0], [-6.75, -2.25, 0.0], [-2.25, -2.25, 0.0], [-4.5, 2.25, 1.693], [-9.0, -2.25, 1.693], [-4.5, -6.751, 1.693], [-4.5, -2.25, 1.693], [-9.0, 2.25, 1.693], [-9.0, -4.501, 3.384], [-9.0, 0.0, 3.384], [-4.5, -4.501, 3.384], [-4.5, 0.0, 3.384], [0.0, 0.0, 3.384], [-11.251, -4.501, 4.854], [-11.251, 0.0, 4.854], [-6.75, -4.501, 4.854], [-6.75, 0.0, 4.854], [-2.25, 0.0, 4.854], [-6.75, 2.25, 6.324], [-11.251, -2.25, 6.324], [-6.75, -6.751, 6.324], [-6.75, -2.25, 6.324], [-2.25, -2.25, 6.324], [-4.496, 2.117, 8.044], [-8.991, -2.229, 7.975], [-4.522, -6.667, 8.01], [-4.51, -2.281, 8.04], [-8.997, 2.253, 8.014], [-8.767, -4.541, 9.54], [-0.207, 0.06, 9.619], [-9.155, -0.02, 9.695], [-4.419, -0.12, 9.834], [-4.563, -4.486, 9.85], [-11.221, -4.332, 10.795], [-2.268, -4.272, 11.194], [-6.806, 0.004, 11.242], [-6.832, -4.326, 11.281], [-2.205, -0.164, 11.375], [-7.031, 2.465, 12.039], [-6.953, -6.704, 12.191], [-11.312, -2.131, 12.217], [-6.863, -0.686, 13.816], [-4.588, -6.72, 14.014], [-1.364, -0.25, 14.316], [-2.864, -3.03, 14.57], [-4.149, 1.2, 14.748], [-9.742, -1.847, 14.722], [-7.579, 2.71, 14.791], [-6.523, -3.434, 14.97], [-9.77, 2.23, 15.935], [-3.345, -0.928, 15.966], [-6.423, 0.757, 15.916], [-5.779, -5.415, 15.982], [-11.876, -2.363, 15.978], [-8.703, -3.863, 15.968], [-7.548, -1.605, 16.247], [-13.008, -4.59, 16.493], [-10.778, -0.059, 16.38], [-4.62, -3.126, 16.483], [-6.824, -7.697, 16.555], [-10.744, -4.168, 17.078], [-8.505, 0.44, 17.014], [-7.86, -5.667, 17.131], [-5.462, -0.994, 17.128], [-4.736, -7.009, 17.312], [-2.506, -2.528, 17.418], [-5.98, 1.718, 17.991], [-9.106, 2.967, 18.167], [-11.348, -1.523, 18.117], [-5.401, -4.539, 18.159], [-8.29, -2.931, 18.064], [-3.121, -0.017, 18.236], [-6.122, -2.396, 18.919], [-9.18, -0.868, 18.871], [-11.462, -5.367, 18.956], [-8.387, -6.908, 19.011], [-5.428, -8.419, 18.996], [-3.216, -3.942, 19.031], [-7.369, -4.602, 19.484], [-5.143, -0.071, 19.484], [-4.288, -6.148, 19.581], [-2.039, -1.662, 19.637], [-10.226, -3.17, 19.424], [-7.941, 1.32, 19.421], [-6.462, -6.704, 20.326], [-4.245, -2.192, 20.332], [-12.437, -3.718, 20.31], [-10.163, 0.751, 20.299], [-9.5, -5.263, 20.285], [-7.242, -0.77, 20.26], [-4.349, 1.226, 21.25], [-6.607, -3.268, 21.226], [-1.33, -0.224, 21.29], [-3.592, -4.734, 21.295], [-7.384, 2.722, 21.206], [-9.622, -1.786, 21.191], [-3.5, -0.869, 22.075], [-5.763, -5.357, 22.073], [-9.559, 2.151, 22.057], [-11.796, -2.341, 22.063], [-6.529, 0.638, 21.996], [-8.776, -3.863, 22.008], [-6.912, -7.603, 22.63], [-4.685, -3.092, 22.621], [-12.876, -4.622, 22.616], [-10.603, -0.135, 22.591], [-9.927, -6.094, 22.575], [-7.675, -1.598, 22.561], [-7.742, -5.511, 23.387], [-5.492, -0.999, 23.377], [-4.731, -7.021, 23.426], [-2.496, -2.557, 23.417], [-10.718, -3.991, 23.382], [-8.46, 0.511, 23.374], [-3.096, -0.008, 24.348], [-5.346, -4.495, 24.351], [-9.108, 3.009, 24.345], [-11.352, -1.47, 24.347], [-6.084, 1.517, 24.306], [-8.334, -2.989, 24.305], [-8.407, -6.904, 25.125], [-6.162, -2.389, 25.114], [-5.434, -8.397, 25.152], [-3.185, -3.886, 25.189], [-11.424, -5.395, 25.092], [-9.162, -0.893, 25.079], [-7.317, -4.644, 25.679], [-5.06, -0.124, 25.672], [-4.293, -6.133, 25.719], [-2.049, -1.656, 25.704], [-10.288, -3.157, 25.66], [-8.028, 1.352, 25.668], [-6.478, -6.748, 26.494], [-4.234, -2.212, 26.506], [-12.467, -3.752, 26.469], [-10.191, 0.757, 26.482], [-9.482, -5.264, 26.472], [-7.218, -0.736, 26.476], [-4.354, 1.209, 27.45], [-6.634, -3.251, 27.401], [-1.347, -0.301, 27.446], [-3.604, -4.75, 27.476], [-7.365, 2.755, 27.402], [-9.566, -1.774, 27.365], [-3.487, -0.875, 28.254], [-5.789, -5.328, 28.18], [-9.509, 2.105, 28.267], [-11.718, -2.384, 28.17], [-6.578, 0.674, 28.22], [-8.793, -3.875, 28.206]]}}, {"contact_face": "(101)", "contact_strains_percent": [4.9, -5.1], "area_angstrom2": 81.0, "formula": "Cd33Ge48Ni48Se16Te20", "electron_barrier_eV": 0.15, "hole_barrier_eV": 0.94, "interface_energy_J_per_m2": 1.12, "rough_electron_barriers_at_the_semiconductors_upper_and_lower_faces_from_the_field_in_its_middle_eV": [0.39, -0.08], "k_mesh": [4, 4, 1], "largest_force_eV_per_angstrom": 0.057, "relaxation_settled": true, "thickest_mixed_layer_angstrom": 0.0, "contact_atoms": 96, "contact_atoms_over_3.6_angstrom_from_the_semiconductors": 71, "structure_from_the_learned_potential": {"lattice_angstrom": [[-9.0, 0.0, 0.0], [-4.5, -9.002, 0.0], [-1.831, 3.239, 43.651]], "species": ["Ni", "Ni", "Ni", "Ni", "Ni", "Ni", "Ge", "Ge", "Ge", "Ge", "Ge", "Ge", "Ge", "Ge", "Ge", "Ni", "Ge", "Ni", "Ge", "Ni", "Ni", "Ge", "Ni", "Ni", "Cd", "Te", "Te", "Te", "Te", "Cd", "Cd", "Cd", "Cd", "Se", "Se", "Se", "Se", "Cd", "Cd", "Cd", "Cd", "Te", "Te", "Te", "Te", "Cd", "Cd", "Cd", "Cd", "Se", "Se", "Se", "Se", "Cd", "Cd", "Cd", "Cd", "Te", "Te", "Te", "Te", "Cd", "Cd", "Cd", "Cd", "Se", "Se", "Se", "Se", "Cd", "Cd", "Cd", "Cd", "Te", "Te", "Te", "Te", "Cd", "Cd", "Cd", "Cd", "Se", "Se", "Se", "Se", "Cd", "Cd", "Cd", "Cd", "Te", "Te", "Te", "Te", "Ni", "Ni", "Ge", "Ge", "Ni", "Ni", "Ge", "Ni", "Ni", "Ge", "Ge", "Ge", "Ge", "Ge", "Ge", "Ge", "Ge", "Ge", "Ni", "Ni", "Ni", "Ni", "Ni", "Ni", "Ni", "Ni", "Ni", "Ni", "Ni", "Ni", "Ge", "Ge", "Ge", "Ge", "Ge", "Ge", "Ge", "Ge", "Ge", "Ge", "Ge", "Ge", "Ni", "Ni", "Ni", "Ni", "Ni", "Ni", "Ni", "Ni", "Ni", "Ni", "Ni", "Ni", "Ge", "Ge", "Ge", "Ge", "Ge", "Ge", "Ge", "Ge", "Ge", "Ge", "Ge", "Ge", "Ni", "Ni", "Ni", "Ni", "Ni", "Ni"], "cartesian_positions_angstrom": [[-7.532, -5.569, -15.536], [-6.135, -8.524, -15.49], [-9.096, -2.532, -15.438], [-2.978, -5.547, -15.574], [-10.607, -8.508, -15.504], [-4.542, -2.567, -15.461], [-5.312, -4.788, -15.412], [-3.913, -7.721, -15.374], [-6.89, -1.72, -15.328], [-9.779, -6.378, -14.878], [-3.933, -0.412, -14.709], [-2.272, -3.433, -14.696], [-7.28, -7.269, -13.745], [-1.143, -1.115, -13.679], [-8.49, -4.282, -13.681], [-6.16, -5.296, -13.228], [-5.63, -2.995, -13.197], [-4.981, -7.834, -13.215], [-11.685, -8.786, -13.21], [-3.396, -2.088, -13.181], [-7.861, -2.046, -13.175], [-3.875, -5.773, -13.221], [-9.485, -7.938, -13.182], [-10.683, -5.146, -13.159], [-1.738, -3.173, -11.444], [-10.138, -6.692, -11.045], [-5.755, -6.776, -10.918], [-4.333, -2.19, -10.77], [-8.264, -2.245, -10.671], [-4.548, -8.905, -9.315], [-4.412, -4.756, -9.347], [-8.795, -4.794, -9.332], [-9.055, -8.76, -9.274], [-2.172, -4.522, -7.872], [-6.654, -4.536, -7.782], [-6.794, 0.04, -7.795], [-2.302, 0.014, -7.823], [-11.251, -6.751, -6.324], [-6.75, -6.751, -6.324], [-6.75, -2.25, -6.324], [-2.25, -2.25, -6.324], [-9.0, -6.751, -4.631], [-4.5, -6.751, -4.631], [-4.5, -2.25, -4.631], [-9.0, -2.25, -4.631], [-9.0, -4.501, -2.94], [-4.5, -4.501, -2.94], [-4.5, 0.0, -2.94], [0.0, 0.0, -2.94], [-2.25, -4.501, -1.47], [-6.75, -4.501, -1.47], [-6.75, 0.0, -1.47], [-2.25, 0.0, -1.47], [-11.251, -6.751, 0.0], [-6.75, -6.751, 0.0], [-6.75, -2.25, 0.0], [-2.25, -2.25, 0.0], [-9.0, -6.751, 1.693], [-4.5, -6.751, 1.693], [-4.5, -2.25, 1.693], [-9.0, -2.25, 1.693], [-9.0, -4.501, 3.384], [-4.5, -4.501, 3.384], [-4.5, 0.0, 3.384], [0.0, 0.0, 3.384], [-2.25, -4.501, 4.854], [-6.75, -4.501, 4.854], [-6.75, 0.0, 4.854], [-2.25, 0.0, 4.854], [-11.251, -6.751, 6.324], [-6.75, -6.751, 6.324], [-6.75, -2.25, 6.324], [-2.25, -2.25, 6.324], [-8.995, -6.765, 8.018], [-4.494, -6.656, 8.015], [-4.51, -2.307, 8.027], [-8.998, -2.226, 7.995], [-9.002, -4.481, 9.663], [-13.374, -8.927, 9.636], [-4.672, -0.043, 9.681], [-4.509, -4.481, 9.849], [-2.242, -0.151, 10.96], [-6.818, -4.588, 11.251], [-11.161, -4.488, 11.272], [-6.797, -0.066, 11.244], [-6.974, -7.016, 12.433], [-1.596, -2.182, 12.569], [-11.361, -6.83, 12.611], [-6.064, -3.646, 13.73], [-4.806, -6.278, 14.031], [-8.145, -1.624, 14.06], [-9.146, -7.554, 14.359], [-3.656, -2.266, 14.493], [-4.104, -0.464, 16.245], [-7.304, -3.32, 16.312], [-7.853, -5.625, 16.337], [-9.603, -2.842, 16.368], [-2.772, -3.549, 16.419], [-10.075, -6.464, 16.402], [-6.346, -8.749, 16.404], [-8.569, -0.688, 16.397], [-5.549, -6.55, 16.41], [-12.309, -7.397, 16.823], [-6.276, -1.29, 16.9], [-4.993, -4.314, 16.93], [-3.723, -2.123, 17.971], [-9.619, -8.145, 17.952], [-11.166, -5.182, 17.955], [-6.587, -6.828, 18.517], [-8.174, -3.779, 18.549], [-0.607, -0.832, 18.55], [-2.919, -0.029, 18.67], [-8.887, -6.013, 18.662], [-1.534, -3.001, 18.732], [-7.375, -0.047, 18.669], [-5.973, -2.95, 18.677], [-4.373, -6.05, 18.67], [-5.421, -8.124, 20.237], [-6.928, -5.11, 20.198], [-8.445, -2.108, 20.241], [-9.883, -8.109, 20.259], [-11.416, -5.099, 20.263], [-3.912, -2.08, 20.283], [-12.211, -7.326, 20.311], [-4.731, -4.299, 20.28], [-6.234, -1.3, 20.365], [-9.164, -5.968, 20.96], [-1.686, -2.97, 21.022], [-7.658, -8.954, 20.984], [-0.446, -0.758, 21.927], [-6.437, -6.757, 21.908], [-7.926, -3.768, 21.902], [-10.881, -8.418, 22.5], [-3.369, -5.44, 22.495], [-4.88, -2.422, 22.521], [-4.19, -7.632, 22.603], [-5.682, -4.632, 22.577], [-7.201, -1.627, 22.606], [-8.685, -7.601, 22.66], [-10.167, -4.642, 22.655], [-2.699, -1.585, 22.672], [-11.138, -6.721, 24.183], [-3.626, -3.732, 24.148], [-5.164, -0.675, 24.172], [-6.634, -6.695, 24.236], [-8.124, -3.695, 24.218], [-0.644, -0.677, 24.244], [-8.946, -5.902, 24.346], [-10.44, -2.892, 24.288], [-7.464, -8.885, 24.348], [-5.872, -4.57, 24.896], [-7.407, -1.548, 24.926], [-4.385, -7.558, 24.929], [-10.653, -8.355, 25.885], [-3.153, -5.363, 25.85], [-4.654, -2.344, 25.787], [-7.606, -7.017, 26.547], [-9.108, -4.026, 26.465], [-1.593, -0.993, 26.536], [-9.93, -6.227, 26.608], [-2.425, -3.209, 26.495], [-3.907, -0.233, 26.605], [-5.404, -6.199, 26.6], [-6.894, -3.225, 26.562], [-8.393, -0.19, 26.636]]}, "structure_relaxed_in_r2scan": {"lattice_angstrom": [[-9.0, 0.0, 0.0], [-4.5, -9.002, 0.0], [-1.712, 3.251, 43.661]], "species": ["Ni", "Ni", "Ni", "Ni", "Ni", "Ni", "Ge", "Ge", "Ge", "Ge", "Ge", "Ge", "Ge", "Ge", "Ge", "Ni", "Ge", "Ni", "Ge", "Ni", "Ni", "Ge", "Ni", "Ni", "Cd", "Te", "Te", "Te", "Te", "Cd", "Cd", "Cd", "Cd", "Se", "Se", "Se", "Se", "Cd", "Cd", "Cd", "Cd", "Te", "Te", "Te", "Te", "Cd", "Cd", "Cd", "Cd", "Se", "Se", "Se", "Se", "Cd", "Cd", "Cd", "Cd", "Te", "Te", "Te", "Te", "Cd", "Cd", "Cd", "Cd", "Se", "Se", "Se", "Se", "Cd", "Cd", "Cd", "Cd", "Te", "Te", "Te", "Te", "Cd", "Cd", "Cd", "Cd", "Se", "Se", "Se", "Se", "Cd", "Cd", "Cd", "Cd", "Te", "Te", "Te", "Te", "Ni", "Ni", "Ge", "Ge", "Ni", "Ni", "Ge", "Ni", "Ni", "Ge", "Ge", "Ge", "Ge", "Ge", "Ge", "Ge", "Ge", "Ge", "Ni", "Ni", "Ni", "Ni", "Ni", "Ni", "Ni", "Ni", "Ni", "Ni", "Ni", "Ni", "Ge", "Ge", "Ge", "Ge", "Ge", "Ge", "Ge", "Ge", "Ge", "Ge", "Ge", "Ge", "Ni", "Ni", "Ni", "Ni", "Ni", "Ni", "Ni", "Ni", "Ni", "Ni", "Ni", "Ni", "Ge", "Ge", "Ge", "Ge", "Ge", "Ge", "Ge", "Ge", "Ge", "Ge", "Ge", "Ge", "Ni", "Ni", "Ni", "Ni", "Ni", "Ni"], "cartesian_positions_angstrom": [[-7.52, -5.566, -15.52], [-6.097, -8.534, -15.495], [-9.073, -2.53, -15.442], [-2.968, -5.554, -15.586], [-10.591, -8.504, -15.514], [-4.565, -2.557, -15.475], [-5.305, -4.774, -15.406], [-3.896, -7.705, -15.377], [-6.873, -1.703, -15.319], [-9.763, -6.38, -14.865], [-3.913, -0.426, -14.656], [-2.245, -3.444, -14.678], [-7.224, -7.266, -13.771], [-1.14, -1.134, -13.66], [-8.513, -4.254, -13.703], [-6.204, -5.246, -13.219], [-5.584, -2.975, -13.206], [-4.931, -7.891, -13.207], [-11.633, -8.802, -13.22], [-3.375, -2.114, -13.177], [-7.842, -2.053, -13.174], [-3.899, -5.786, -13.253], [-9.451, -7.914, -13.176], [-10.699, -5.162, -13.155], [-1.752, -3.205, -11.444], [-10.165, -6.692, -11.062], [-5.759, -6.758, -10.951], [-4.331, -2.183, -10.743], [-8.269, -2.251, -10.664], [-4.578, -8.923, -9.317], [-4.427, -4.738, -9.35], [-8.813, -4.793, -9.328], [-9.062, -8.779, -9.252], [-2.185, -4.528, -7.854], [-6.666, -4.541, -7.773], [-6.813, 0.044, -7.787], [-2.305, 0.026, -7.802], [-11.251, -6.751, -6.324], [-6.75, -6.751, -6.324], [-6.75, -2.25, -6.324], [-2.25, -2.25, -6.324], [-9.0, -6.751, -4.631], [-4.5, -6.751, -4.631], [-4.5, -2.25, -4.631], [-9.0, -2.25, -4.631], [-9.0, -4.501, -2.94], [-4.5, -4.501, -2.94], [-4.5, 0.0, -2.94], [0.0, 0.0, -2.94], [-2.25, -4.501, -1.47], [-6.75, -4.501, -1.47], [-6.75, 0.0, -1.47], [-2.25, 0.0, -1.47], [-11.251, -6.751, 0.0], [-6.75, -6.751, 0.0], [-6.75, -2.25, 0.0], [-2.25, -2.25, 0.0], [-9.0, -6.751, 1.693], [-4.5, -6.751, 1.693], [-4.5, -2.25, 1.693], [-9.0, -2.25, 1.693], [-9.0, -4.501, 3.384], [-4.5, -4.501, 3.384], [-4.5, 0.0, 3.384], [0.0, 0.0, 3.384], [-2.25, -4.501, 4.854], [-6.75, -4.501, 4.854], [-6.75, 0.0, 4.854], [-2.25, 0.0, 4.854], [-11.251, -6.751, 6.324], [-6.75, -6.751, 6.324], [-6.75, -2.25, 6.324], [-2.25, -2.25, 6.324], [-8.994, -6.768, 8.011], [-4.495, -6.658, 8.01], [-4.509, -2.308, 8.024], [-8.998, -2.232, 7.989], [-9.008, -4.487, 9.662], [-13.384, -8.93, 9.63], [-4.649, -0.043, 9.682], [-4.512, -4.482, 9.852], [-2.23, -0.167, 10.969], [-6.832, -4.602, 11.236], [-11.16, -4.488, 11.256], [-6.792, -0.071, 11.203], [-6.965, -7.032, 12.445], [-1.584, -2.202, 12.588], [-11.354, -6.837, 12.566], [-6.089, -3.692, 13.72], [-4.778, -6.278, 14.018], [-8.121, -1.627, 14.084], [-9.172, -7.55, 14.358], [-3.678, -2.273, 14.495], [-4.152, -0.456, 16.231], [-7.31, -3.349, 16.308], [-7.929, -5.631, 16.345], [-9.615, -2.851, 16.36], [-2.788, -3.524, 16.415], [-10.126, -6.47, 16.398], [-6.398, -8.741, 16.396], [-8.622, -0.658, 16.387], [-5.605, -6.521, 16.399], [-12.365, -7.383, 16.818], [-6.333, -1.286, 16.89], [-5.007, -4.31, 16.929], [-3.786, -2.12, 17.946], [-9.669, -8.14, 17.924], [-11.218, -5.171, 17.929], [-6.645, -6.839, 18.502], [-8.23, -3.788, 18.534], [-0.656, -0.867, 18.533], [-2.971, -0.031, 18.663], [-8.924, -6.023, 18.671], [-1.586, -3.007, 18.741], [-7.439, -0.045, 18.662], [-6.033, -2.952, 18.668], [-4.445, -6.037, 18.658], [-5.419, -8.125, 20.207], [-6.925, -5.103, 20.179], [-8.425, -2.111, 20.234], [-9.882, -8.098, 20.234], [-11.42, -5.102, 20.235], [-3.903, -2.081, 20.262], [-12.223, -7.313, 20.303], [-4.736, -4.287, 20.286], [-6.227, -1.286, 20.356], [-9.154, -5.973, 20.973], [-1.672, -2.983, 21.029], [-7.65, -8.963, 20.988], [-0.437, -0.745, 21.892], [-6.426, -6.747, 21.875], [-7.917, -3.762, 21.884], [-10.874, -8.425, 22.484], [-3.36, -5.443, 22.485], [-4.871, -2.428, 22.505], [-4.171, -7.633, 22.629], [-5.662, -4.635, 22.61], [-7.177, -1.632, 22.626], [-8.675, -7.606, 22.662], [-10.156, -4.648, 22.663], [-2.688, -1.6, 22.67], [-11.11, -6.72, 24.18], [-3.605, -3.713, 24.144], [-5.144, -0.669, 24.17], [-6.629, -6.694, 24.205], [-8.118, -3.686, 24.204], [-0.636, -0.672, 24.212], [-8.922, -5.895, 24.364], [-10.418, -2.883, 24.308], [-7.44, -8.883, 24.359], [-5.849, -4.585, 24.932], [-7.386, -1.548, 24.955], [-4.368, -7.567, 24.957], [-10.621, -8.341, 25.88], [-3.13, -5.352, 25.835], [-4.633, -2.332, 25.783], [-7.564, -7.025, 26.548], [-9.064, -4.034, 26.49], [-1.549, -1.004, 26.535], [-9.89, -6.223, 26.66], [-2.394, -3.21, 26.519], [-3.861, -0.228, 26.634], [-5.368, -6.206, 26.631], [-6.862, -3.221, 26.583], [-8.365, -0.18, 26.667]]}}], "notes_on_the_results": {"notes": ["in cell 1 the two interfaces together are rich in the semiconductor's anions, as the search could choose among a face's endings and add atoms; a real contact with fewer to draw on could have another barrier", "at electron barriers under 0.14 eV the Fermi level is inside r²SCAN's own conduction band, whose electrons may hold the barrier up", "the search could add or remove atoms at the chemical potentials given, as if from a reservoir, and the interface energy includes what that gained; had the two crystals been their only source, with pure elements left over or the alloy's proportions shifted, the same cells would give 1.54 J/m², or less if those elements reacted in turn", "along (001) this ordered alloy is a stack of pure planes, and the search tried only three of each face's four endings, so which parent compound's layer meets the contact, and a surplus of up to a plane, may come from that limit or from only a slight preference"]}, "run_times": ["structure search with the learned potential PET-MAD, 2 runs (165 to 227 atoms): 658 to 1,475 s each on 16 vCPUs (AMD EPYC, Intel Xeon).", "r²SCAN relaxation in our DFT code (227 atoms): 971 s on 60 vCPUs (AMD EPYC).", "r²SCAN single point in our DFT code (227 atoms): 10,375 s on 60 vCPUs (Intel Xeon).", "r²SCAN relaxation in our DFT code (165 atoms): 307 s on 16 vCPUs (AMD EPYC).", "r²SCAN single point in our DFT code (165 atoms): 746 s on 60 vCPUs (AMD EPYC)."]}